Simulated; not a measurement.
{"formula": "Mn3Au11", "space_group": "C2/m", "property": "surface energy and work function", "of": {"face": "(0 0 1)", "terminations": ["Au, with Au at 0.94 Å, Mn at 1.83 Å, Au at 2.72 Å, Au at 3.66 Å, Au at 4.61 Å, Au at 5.56 Å, Mn at 6.41 Å, Au at 7.36 Å, Au at 8.27 Å, Au at 9.19 Å and Mn at 10.14 Å beneath it as cut", "Au, with Au at 0.95 Å, Mn at 1.80 Å, Au at 2.75 Å, Au at 3.67 Å, Au at 4.58 Å and Mn at 5.54 Å beneath it as cut"]}, "method": {"name": "r²SCAN on a slab", "program": "dft", "known_error": "In our r²SCAN tests on four faces of Fe and Ni, work functions were 0.25 to 1.0 eV too low, and Fe's mean surface energy matched measurement; other magnets' are untested."}, "notes": ["The slab was started in the crystal's magnetic order, and no other was tried at the face.", "The surface stress is rough: in our test on one face of a metal, it went from 0.8 to 1.9 N/m with the mesh and the thickness.", "The moments are sizes, for each element's outermost atoms, however deep those lie. Each is within a sphere whose radius is about 0.4 of its atom's shortest bond, so a change in that bond at the face changes the value by that alone.", "The cut breaks 43.2 Au–Au (2.85 to 2.99 Å) and 10.8 Mn–Au (2.89 to 2.92 Å) bonds per nm², for the two new faces together.", "The slab's two sides differ, so its energy and stress are their means, and any pair of numbers is in the order of the terminations.", "The slab is bare and stoichiometric. A learned potential (PET-OMat) chose its cut and starting positions, from which r²SCAN relaxed it, with its middle held. A reconstruction may have been missed, and no other thickness was tried.", "The values leave out spin–orbit coupling.", "The remaining notes are on the crystal's structure and ground state.", "r²SCAN can give a metal moments that are too large, or that the real one lacks, and can choose the wrong order."], "values": {"mean_surface_energy_J_per_m2": 1.19, "work_function_eV": [4.85, 4.84], "mean_tensile_surface_stress_averaged_over_directions_N_per_m": 1.3, "outer_atoms_move_out_from_slab_middle_A": [{"Au": -0.15}, {"Au": -0.18}], "moment_within_spheres_of_topmost_atoms_μB": [{"Mn": 4.29}, {"Mn": 4.3}], "their_moment_within_spheres_in_the_crystal_μB": [{"Mn": 4.3}, {"Mn": 4.31}]}, "structure": {"cell": {"a": 9.195, "b": 4.023, "c": 13.017, "beta": 98.16}, "sites": [["Mn", "2a", 0, 0, 0], ["Mn", "4i", 0.4276, 0, 0.6449], ["Au", "2c", 0, 0, 0.5], ["Au", "4i", 0.1411, 0, 0.2154], ["Au", "4i", 0.1402, 0, 0.7109], ["Au", "4i", 0.2845, 0, 0.4288], ["Au", "4i", 0.2871, 0, 0.9307], ["Au", "4i", 0.4316, 0, 0.1421]], "relaxed_in": "r²SCAN", "starting_structure": "a calculated one from the Materials Cloud three-dimensional crystals database, as copied in the data set Massive Atomic Diversity", "slab": {"atoms": 28, "thickness_A": 25.8, "surface_cell": {"a": 4.02, "b": 5.02, "gamma": 113.6}}}, "ground_state": {"method": "r²SCAN", "program": "dft", "energy_above_hull_meV_per_atom": 3, "magnetic_order": "antiferromagnetic"}, "notes_on_the_results": {"notes": ["Another cut of this face gives 1.19 J/m², as the mean of its two sides."]}, "run_times": {"this_property": ["The learned potential PET-OMat, first guess at the structure, which DFT may not use (28 atoms): 16 s on 4 vCPUs (Intel Xeon).", "The learned potential PET-OMat, screening and relaxations of candidate slabs, 3 runs (at most 96 atoms): from 61 s (1 face) to 2.2 min (9 faces) on 16 vCPUs, summing to 4.3 min.", "r²SCAN relaxation in a fixed cell, 5 runs (spin-polarised, cell with vacuum): from 3.4 min (28 atoms, 81 k-points, 4 steps) to 8.9 min (56 atoms, 40 k-points, 4 steps) on 16 vCPUs (Intel Xeon), summing to 29 min.", "r²SCAN single point, 9 runs (spin-polarised): from 3.6 min (28 atoms, 196 k-points, cell with vacuum) to 14 min (56 atoms, 88 k-points, cell with vacuum) on 16 vCPUs (Intel Xeon), summing to 81 min.", "Together these used 31 vCPU-hours.", "These runs were for 5 cuts of its faces together."]}}